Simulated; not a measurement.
{"molecule": "CO(OH)2", "what": "How carbonic acid ionises, takes up an electron and breaks into ions, in the gas", "formula": "CH2O3", "smiles": "OC(O)=O", "about": "Each species is calculated as one molecule in vacuum, in its lowest form found. Molecules are chosen to fill series, and some have never been made.", "method": {"program": "PySCF 2.15.1, with density fitting. Our own code converges most of its orbitals, by direct minimisation, moves the atoms, and does some of its sums in a faster order.", "structures": "Relaxed in ωB97X-D3(BJ) and def2-TZVP (def2-SVP on C and H past 12 atoms), with core potentials beyond Kr, and with diffuse s and p functions for an anion. Differences of its forces gave the harmonic vibrations. Hirshfeld's charges and spins rest on spherical, spin-restricted Hartree–Fock atoms in their ground configurations, with fractional fillings.", "search": "A neutral's shapes, conformers and spins were searched with the learned potential OrbMol-v2, and then with DFT. Each ion was relaxed in its likely spins, first in def2-SVP, from the neutral's structure, from forms that the potential proposed and, with up to 8 atoms, from stretched and bent ones. It's the lowest form that any start reached, even if its bonds changed. Other isomers weren't searched for, and may lie lower.", "energies": "Differences of single points on those structures, with all electrons and scalar relativity (X2C), in x2c-TZVPPall with diffuse s, p and d functions (on H, x2c-TZVPall with a diffuse s). Each electronic state is the lowest found in ωB97X-D3(BJ), and the other methods start from it. Open shells are unrestricted, and so is a singlet where that was found to lower it. The main method is ωB97M-V, whose VV10 term is added after convergence, and B2GP-PLYP is a double hybrid. Each species has the spin that is lowest in ωB97M-V, unless all three other functionals put another lower. PBE0, and r²SCAN more so, tend to spread a hole or an extra electron too widely, which makes such ions too stable. An anion counts only if it holds its electron, in ωB97M-V and at its own structure, since the energy of one that doesn't depends on the basis.", "CCSD(T)": "On BHandHLYP's determinant of the same state, in x2c-QZVPPall with diffuse s to f functions (on H, x2c-TZVPPall with diffuse s and p). The empty orbitals are cut to the natural ones with fillings over about 10⁻⁴, and MP2 adds the rest. The valence is correlated, with the outer core of groups 1 to 12 and the filled d shell of groups 13 and 14. It isn't extrapolated to a complete basis.", "shared_terms": "Every method's value includes the same spin–orbit shift, from two-component X2C with Boettger's screening, in a split-valence basis, with 30% exact and 70% non-collinear Slater exchange, whose spin part is scaled where a transition metal's spin would otherwise change. In tests that scaling itself lowered a state by up to 0.14 eV (2% of an ionisation energy), and which states had it isn't recorded. The shift can also miss much of a degenerate level's lowering, which matters most in small radicals of heavy metals. Adiabatic values and thresholds are for 0 K, with the same unscaled zero-point energies. Vertical ones have none. An affinity is positive where the anion lies below the neutral.", "neutrals_whose_search_was_refined_in_PBE0-D3(BJ)_in_dft": ["OH"]}, "checks_against_measurements": ["On 58 measured vertical ionisation energies of main-group molecules (all closed-shell, and mostly halides, hydrides and organics), ωB97M-V is off by a mean of 0.14 eV (1.3%), which passes the limit of 3% that was set beforehand, as do its trends. Its mean signed error is -0.7%, and its largest is 0.64 eV. Its differences between related molecules are 8% off, and 123 of the 123 that are clearly not zero have the right sign. The other methods' mean errors are PBE0-D3(BJ) 2.6% on 58, r²SCAN-D4 3.9% on 58, B2GP-PLYP-D3(BJ) 1.5% on 58, CCSD(T) 0.8% on 57.", "On 34 measured adiabatic ionisation energies of main-group molecules (mostly small hydrides, halides and alkyls, and none of Ga, In, Sn or Zn), ωB97M-V is off by a mean of 0.16 eV (1.6%), which passes the limit of 3% that was set beforehand, as do its trends. Its mean signed error is -1.5%, and its largest is 0.49 eV. Its differences between related molecules are 6% off, and 62 of the 63 that are clearly not zero have the right sign. The other methods' mean errors are PBE0-D3(BJ) 2.0% on 52, r²SCAN-D4 2.6% on 52, B2GP-PLYP-D3(BJ) 1.4% on 52, CCSD(T) 0.7% on 52. Cases that ωB97M-V was probably fitted to don't count for it.", "On 16 measured thresholds of dissociative ionisation (of halomethanes, three hydrides and three carbonyls), ωB97M-V is off by a mean of 0.25 eV (2.1%), which passes the limit of 3% that was set beforehand, as do its trends. Its mean signed error is -2.1%, and its largest is 0.86 eV. Its differences between related molecules are 8% off, and 20 of the 21 that are clearly not zero have the right sign. The other methods' mean errors are PBE0-D3(BJ) 0.8% on 16, r²SCAN-D4 2.1% on 16, B2GP-PLYP-D3(BJ) 4.0% on 16, CCSD(T) 1.0% on 14.", "Vertical affinities and the other thresholds have no check of their own."], "check_of_the_search": "120 of these molecules, of up to 25 atoms, were drawn at random and calculated again from other starts, with twice the search. Of 63 main-group ones, 59 kept their ionisation energies and adiabatic affinity within 0.05 eV (about 0.5% of an ionisation energy), and in 1 a value changed by over 0.2 eV or only one search found the ion. Of 57 with a transition metal, 54 kept their ionisation energies and adiabatic affinity within 0.05 eV (about 0.5% of an ionisation energy), and in none a value changed by over 0.2 eV or only one search found the ion.", "check_in_a_second_code": "Psi4 1.11 repeated ωB97M-V's single points for 56 small molecules drawn at random, from its own first guess and with no search for the electronic state. Of 99 adiabatic ionisation energies and affinities, 88 agree within 0.02 eV (about 0.2% of an ionisation energy, or 1% of an affinity), and 9 differ by over 0.1 eV. In 8 of those Psi4's total energies are the higher, as they would be if it stopped in a higher state. The median difference is 0.3 meV. ", "doubts": ["Some of these results are doubtful; see the notes after them."], "ionisation": {"vertical_ionisation_energy": {"eV": {"ωB97M-V": 11.6, "PBE0-D3(BJ)": 11.46, "r²SCAN-D4": 11.3, "B2GP-PLYP-D3(BJ)": 11.7, "CCSD(T)": 11.73}, "agreement": "They agree on its sign, and span 0.43 eV (4% of ωB97M-V's).", "of_which_eV": {"spin–orbit": 0.0}}, "adiabatic_ionisation_energy": {"eV": {"ωB97M-V": 11.07, "PBE0-D3(BJ)": 10.95, "r²SCAN-D4": 10.89, "B2GP-PLYP-D3(BJ)": 11.15, "CCSD(T)": 11.22}, "agreement": "They agree on its sign, and span 0.33 eV (3% of ωB97M-V's).", "of_which_eV": {"zero-point": -0.05, "spin–orbit": 0.0}}, "the_ion's_relaxation_from_the_neutral's_structure_in_ωB97M-V_eV": -0.47, "the_orbital_that_is_emptied_in_ωB97M-V": {"percent_on": {"O 2p": 98}, "rms_radius_Å": 1.3, "without_that_electron_it_is_a": "doublet"}}, "attachment": {"notes": ["At the neutral's structure, CO(OH)2⁻ isn't bound in these calculations, so no vertical affinity is given.", "No form of CO(OH)2⁻ was found that holds its electron and lies less than 1 eV above CO(OH)2, in ωB97X-D3(BJ) and without zero-point energy."]}, "breaking": {"a_threshold_is": "The least energy that an electron has to bring, for two parts at rest in their lowest forms. An ion can appear later than that, since no barrier or rate of breaking is calculated, and attachment happens only at the molecule's resonances, which aren't calculated either. A negative threshold means that the step gives out energy. To break a bond into neutrals or an ion pair, an electron usually has to excite the molecule first, which can take several eV more than the energy given. Only the breaks that are listed were calculated, and another, such as one within a ligand or the loss of H2 or HX, may need less.", "breaks": [{"parts": [{"species": "HOCO", "name": "hydroxyformyl radical", "spins": {"HOCO": "doublet", "HOCO⁺": "singlet", "HOCO⁻": "singlet"}, "in_ωB97M-V_eV": {"adiabatic ionisation energy": 7.96, "adiabatic electron affinity": 1.52}}, {"species": "OH", "name": "hydroxyl radical", "spins": {"OH": "doublet", "OH⁺": "triplet", "OH⁻": "singlet"}, "in_ωB97M-V_eV": {"adiabatic ionisation energy": 12.98, "adiabatic electron affinity": 1.7}}], "thresholds": [{"bond dissociation energy at 0 K": "CO(OH)2 → HOCO + OH", "eV": {"ωB97M-V": 4.82, "PBE0-D3(BJ)": 4.74, "r²SCAN-D4": 4.64, "B2GP-PLYP-D3(BJ)": 4.7, "CCSD(T)": 4.77}, "agreement": "They agree on its sign, and span 0.18 eV (4% of ωB97M-V's).", "of_which_eV": {"zero-point": -0.29, "spin–orbit": 0.0}}, {"dissociative ionisation": "e⁻ + CO(OH)2 → HOCO⁺ + OH + 2 e⁻", "eV": {"ωB97M-V": 12.78, "PBE0-D3(BJ)": 12.83, "r²SCAN-D4": 12.76, "B2GP-PLYP-D3(BJ)": 12.68, "CCSD(T)": 12.78}, "agreement": "They agree on its sign, and span 0.15 eV (1% of ωB97M-V's).", "of_which_eV": {"zero-point": -0.27, "spin–orbit": 0.0}, "dissociation_energy_of_CO(OH)2⁺_into_these_in_ωB97M-V_eV": 1.71}, {"dissociative ionisation": "e⁻ + CO(OH)2 → HOCO + OH⁺ + 2 e⁻", "eV": {"ωB97M-V": 17.8, "PBE0-D3(BJ)": 17.7, "r²SCAN-D4": 17.63, "B2GP-PLYP-D3(BJ)": 17.63, "CCSD(T)": 17.7}, "agreement": "They agree on its sign, and span 0.17 eV (1% of ωB97M-V's).", "of_which_eV": {"zero-point": -0.33, "spin–orbit": 0.0}, "dissociation_energy_of_CO(OH)2⁺_into_these_in_ωB97M-V_eV": 6.73}, {"dissociative attachment": "e⁻ + CO(OH)2 → HOCO⁻ + OH", "eV": {"ωB97M-V": 3.3, "PBE0-D3(BJ)": 3.46, "r²SCAN-D4": 3.37, "B2GP-PLYP-D3(BJ)": 3.31, "CCSD(T)": 3.26}, "agreement": "They agree on its sign, and span 0.20 eV (6% of ωB97M-V's).", "of_which_eV": {"zero-point": -0.34, "spin–orbit": 0.0}}, {"dissociative attachment": "e⁻ + CO(OH)2 → HOCO + OH⁻", "eV": {"ωB97M-V": 3.12, "PBE0-D3(BJ)": 3.16, "r²SCAN-D4": 3.03, "B2GP-PLYP-D3(BJ)": 2.97, "CCSD(T)": 2.99}, "agreement": "They agree on its sign, and span 0.19 eV (6% of ωB97M-V's).", "of_which_eV": {"zero-point": -0.29, "spin–orbit": 0.0}}, {"ion pair": "e⁻ + CO(OH)2 → HOCO⁺ + OH⁻ + e⁻", "eV": {"ωB97M-V": 11.08, "PBE0-D3(BJ)": 11.25, "r²SCAN-D4": 11.15, "B2GP-PLYP-D3(BJ)": 10.95, "CCSD(T)": 11.0}, "agreement": "They agree on its sign, and span 0.30 eV (3% of ωB97M-V's).", "of_which_eV": {"zero-point": -0.27, "spin–orbit": 0.0}}]}, {"parts": [{"species": "HOCO2", "spins": {"HOCO2": "doublet", "HOCO2⁺": "singlet", "HOCO2⁻": "singlet"}, "in_ωB97M-V_eV": {"adiabatic ionisation energy, to HOCO2⁺ (rearranged)": 11.32, "adiabatic electron affinity": 3.65}, "notes": ["HOCO2⁺ has 1 stretched or broken C–O bond (2.21 Å) and 1 new O–O contact at a bonding distance (1.47 Å).", "In the search's def2-SVP, the lowest form with the neutral's bonds is a singlet 0.4 eV higher, which may not be a minimum."]}, {"species": "H", "name": "hydrogen atom", "spins": {"H": "doublet", "H⁺": "singlet", "H⁻": "singlet"}, "in_ωB97M-V_eV": {"adiabatic ionisation energy": 13.45, "adiabatic electron affinity": 0.76}}], "thresholds": [{"bond dissociation energy at 0 K": "CO(OH)2 → HOCO2 + H", "eV": {"ωB97M-V": 4.69, "PBE0-D3(BJ)": 4.44, "r²SCAN-D4": 4.27, "B2GP-PLYP-D3(BJ)": 4.72, "CCSD(T)": 4.72}, "agreement": "They agree on its sign, and span 0.45 eV (10% of ωB97M-V's).", "of_which_eV": {"zero-point": -0.41, "spin–orbit": 0.0}}, {"dissociative ionisation": "e⁻ + CO(OH)2 → HOCO2⁺ (rearranged) + H + 2 e⁻", "eV": {"ωB97M-V": 16.01, "PBE0-D3(BJ)": 16.05, "r²SCAN-D4": 15.99, "B2GP-PLYP-D3(BJ)": 16.01, "CCSD(T)": 16.06}, "agreement": "They agree on its sign, and span 0.07 eV (0% of ωB97M-V's).", "of_which_eV": {"zero-point": -0.4, "spin–orbit": 0.0}, "dissociation_energy_of_CO(OH)2⁺_into_these_in_ωB97M-V_eV": 4.94}, {"dissociative ionisation": "e⁻ + CO(OH)2 → HOCO2 + H⁺ + 2 e⁻", "eV": {"ωB97M-V": 18.14, "PBE0-D3(BJ)": 18.08, "r²SCAN-D4": 17.88, "B2GP-PLYP-D3(BJ)": 18.3, "CCSD(T)": 18.32}, "agreement": "They agree on its sign, and span 0.44 eV (2% of ωB97M-V's).", "of_which_eV": {"zero-point": -0.41, "spin–orbit": 0.0}, "dissociation_energy_of_CO(OH)2⁺_into_these_in_ωB97M-V_eV": 7.07}, {"dissociative attachment": "e⁻ + CO(OH)2 → HOCO2⁻ + H", "eV": {"ωB97M-V": 1.04, "PBE0-D3(BJ)": 1.02, "r²SCAN-D4": 0.98, "B2GP-PLYP-D3(BJ)": 0.95, "CCSD(T)": 1.01}, "agreement": "They agree on its sign, and span 0.09 eV (9% of ωB97M-V's).", "of_which_eV": {"zero-point": -0.37, "spin–orbit": 0.0}}, {"dissociative attachment": "e⁻ + CO(OH)2 → HOCO2 + H⁻", "eV": {"ωB97M-V": 3.93, "PBE0-D3(BJ)": 3.86, "r²SCAN-D4": 3.59, "B2GP-PLYP-D3(BJ)": 4.21, "CCSD(T)": 4.0}, "agreement": "They agree on its sign, and span 0.62 eV (16% of ωB97M-V's).", "of_which_eV": {"zero-point": -0.41, "spin–orbit": 0.0}}, {"ion pair": "e⁻ + CO(OH)2 → HOCO2⁻ + H⁺ + e⁻", "eV": {"ωB97M-V": 14.49, "PBE0-D3(BJ)": 14.66, "r²SCAN-D4": 14.59, "B2GP-PLYP-D3(BJ)": 14.52, "CCSD(T)": 14.61}, "agreement": "They agree on its sign, and span 0.17 eV (1% of ωB97M-V's).", "of_which_eV": {"zero-point": -0.37, "spin–orbit": 0.0}}]}, {"parts": [{"species": "C(OH)2", "name": "dihydroxocarbon", "spins": {"C(OH)2": "singlet", "C(OH)2⁺": "doublet", "C(OH)2⁻": "doublet"}, "in_ωB97M-V_eV": {"adiabatic ionisation energy": 9.04, "adiabatic electron affinity, to C(OH)2⁻ (as loosely held pieces)": 1.41}, "notes": ["C(OH)2⁻ has 2 stretched or broken O–H bonds (2.32, 5.11 Å) and 1 new H–H contact at a bonding distance (0.75 Å). Without the long bonds, its pieces are CO2 (Hirshfeld charge -0.95) and H2 (Hirshfeld charge -0.05).", "In the search's def2-SVP, the lowest form with the neutral's bonds is a doublet 2.7 eV higher, which may not be a minimum."]}, {"species": "O", "name": "oxygen atom", "spins": {"O": "triplet", "O⁺": "quartet", "O⁻": "doublet"}, "in_ωB97M-V_eV": {"adiabatic ionisation energy": 13.79, "adiabatic electron affinity": 1.47}}], "thresholds": [{"bond dissociation energy at 0 K": "CO(OH)2 → C(OH)2 + O", "eV": {"ωB97M-V": 6.67, "PBE0-D3(BJ)": 6.81, "r²SCAN-D4": 6.9, "B2GP-PLYP-D3(BJ)": 6.69, "CCSD(T)": 6.65}, "agreement": "They agree on its sign, and span 0.25 eV (4% of ωB97M-V's).", "of_which_eV": {"zero-point": -0.17, "spin–orbit": 0.0}}, {"dissociative ionisation": "e⁻ + CO(OH)2 → C(OH)2⁺ + O + 2 e⁻", "eV": {"ωB97M-V": 15.72, "PBE0-D3(BJ)": 15.59, "r²SCAN-D4": 15.58, "B2GP-PLYP-D3(BJ)": 15.59, "CCSD(T)": 15.73}, "agreement": "They agree on its sign, and span 0.15 eV (1% of ωB97M-V's).", "of_which_eV": {"zero-point": -0.19, "spin–orbit": 0.0}, "dissociation_energy_of_CO(OH)2⁺_into_these_in_ωB97M-V_eV": 4.65}, {"dissociative ionisation": "e⁻ + CO(OH)2 → C(OH)2 + O⁺ + 2 e⁻", "eV": {"ωB97M-V": 20.46, "PBE0-D3(BJ)": 20.64, "r²SCAN-D4": 20.59, "B2GP-PLYP-D3(BJ)": 20.34, "CCSD(T)": 20.15}, "agreement": "They agree on its sign, and span 0.49 eV (2% of ωB97M-V's).", "of_which_eV": {"zero-point": -0.17, "spin–orbit": 0.0}, "dissociation_energy_of_CO(OH)2⁺_into_these_in_ωB97M-V_eV": 9.39}, {"dissociative attachment": "e⁻ + CO(OH)2 → C(OH)2⁻ (as loosely held pieces) + O", "eV": {"ωB97M-V": 5.26, "PBE0-D3(BJ)": 5.23, "r²SCAN-D4": 5.1, "B2GP-PLYP-D3(BJ)": 5.05, "CCSD(T)": 5.14}, "agreement": "They agree on its sign, and span 0.21 eV (4% of ωB97M-V's).", "of_which_eV": {"zero-point": -0.51, "spin–orbit": 0.0}}, {"dissociative attachment": "e⁻ + CO(OH)2 → C(OH)2 + O⁻", "eV": {"ωB97M-V": 5.2, "PBE0-D3(BJ)": 5.44, "r²SCAN-D4": 5.41, "B2GP-PLYP-D3(BJ)": 5.32, "CCSD(T)": 5.26}, "agreement": "They agree on its sign, and span 0.24 eV (5% of ωB97M-V's).", "of_which_eV": {"zero-point": -0.17, "spin–orbit": 0.0}}, {"ion pair": "e⁻ + CO(OH)2 → C(OH)2⁺ + O⁻ + e⁻", "eV": {"ωB97M-V": 14.25, "PBE0-D3(BJ)": 14.22, "r²SCAN-D4": 14.09, "B2GP-PLYP-D3(BJ)": 14.22, "CCSD(T)": 14.33}, "agreement": "They agree on its sign, and span 0.24 eV (2% of ωB97M-V's).", "of_which_eV": {"zero-point": -0.19, "spin–orbit": 0.0}}]}], "notes": ["In ωB97M-V the lowest dissociative ionisation here is e⁻ + CO(OH)2 → HOCO⁺ + OH + 2 e⁻, at 12.78 eV. It's the lowest in the other methods too.", "In ωB97M-V the lowest dissociative attachment here is e⁻ + CO(OH)2 → HOCO2⁻ + H, at 1.04 eV. It's the lowest in the other methods too."]}, "structures": [{"species": "CO(OH)2", "spin": "singlet", "starts_relaxed": {"by the learned potential": 32, "by DFT": 3}, "in_ωB97X-D3(BJ)": {"parts": [{"part": "OH", "count": 2, "distances_Å": {"C–O": 1.336, "O–H": 0.966}, "Hirshfeld_charge_e": 0.04}, {"part": "C", "count": 1, "Hirshfeld_charge_e": 0.25}, {"part": "O", "count": 1, "distances_Å": {"C–O": 1.202}, "Hirshfeld_charge_e": -0.32}], "zero_point_energy_eV": 1.092, "harmonic_wavenumbers_cm⁻¹": "536 552 600 609 816 1001 1178 1300 1487 1861 3836 3840", "atoms_Å": "O 0.000 0.000 0.000; C 1.110 0.739 -0.087; O 2.147 -0.063 -0.348; O 1.167 1.932 0.047; H -0.721 0.614 0.189; H 2.925 0.506 -0.403"}}, {"species": "CO(OH)2⁺", "spin": "doublet", "⟨S²⟩_in_ωB97M-V": 0.75, "starts_relaxed": {"by the learned potential": 34, "by DFT": 8}, "in_ωB97X-D3(BJ)": {"parts": [{"part": "OH", "count": 1, "distances_Å": {"C–O": 1.268, "O–H": 0.978}, "Hirshfeld_charge_e": 0.25, "Hirshfeld_spin": 0.02}, {"part": "C", "count": 1, "Hirshfeld_charge_e": 0.39, "Hirshfeld_spin": 0.04}, {"part": "OH", "count": 1, "distances_Å": {"C–O": 1.282, "O–H": 0.978}, "Hirshfeld_charge_e": 0.24, "Hirshfeld_spin": 0.06}, {"part": "O", "count": 1, "distances_Å": {"C–O": 1.29}, "Hirshfeld_charge_e": 0.13, "Hirshfeld_spin": 0.88}], "zero_point_energy_eV": 1.038, "harmonic_wavenumbers_cm⁻¹": "445 473 534 548 763 1055 1141 1170 1560 1707 3669 3682", "atoms_Å": "O 0.000 0.000 0.000; C 1.178 0.201 -0.423; O 1.920 -0.742 -0.873; O 1.628 1.410 -0.389; H -0.285 -0.935 -0.050; H 2.813 -0.478 -1.174"}}], "notes_on_the_results": {"doubts": ["HOCO2⁺ keeps 1 imaginary mode, of up to 71i cm⁻¹, which pushing the atoms that way didn't remove."]}, "run_times": ["search over shapes, conformers and spins, with the learned potential OrbMol-v2, 4 runs (4 to 6 atoms): 13 to 24 s each on 4 vCPUs (AMD EPYC).", "ωB97X-D3(BJ) relaxations of a neutral species, with its vibrations, and its single points in four functionals and with spin–orbit coupling, and its ions at that structure, its Hartree–Fock orbitals and its dipole in small fields, in PySCF, 7 runs (1 to 6 atoms): 6 to 217 s each on 4 vCPUs (AMD EPYC).", "CCSD(T) in a quadruple-zeta basis, in PySCF, 5 runs (5 to 6 atoms): 27 to 132 s each on 8 vCPUs (AMD EPYC).", "search over the ions' shapes, conformers and spins, with the learned potential OrbMol-v2, 4 runs (4 to 6 atoms): 25 to 48 s each on 4 vCPUs (AMD EPYC).", "ωB97X-D3(BJ) relaxations of a cation, with its vibrations, and its single points in four functionals and with spin–orbit coupling, in PySCF, 7 runs (1 to 6 atoms): 4 to 347 s each on 4 vCPUs (AMD EPYC, Intel Xeon).", "ωB97X-D3(BJ) relaxations of an anion, in PySCF (6 atoms): 244 s on 4 vCPUs (AMD EPYC).", "CCSD(T) in a quadruple-zeta basis, in PySCF, 15 runs (1 to 5 atoms): 4 to 239 s each on 4 vCPUs (AMD EPYC, Intel Xeon).", "ωB97X-D3(BJ) relaxations of an anion, with its vibrations, and its single points in four functionals and with spin–orbit coupling, in PySCF, 6 runs (1 to 5 atoms): 4 to 194 s each on 4 vCPUs (AMD EPYC)."]}